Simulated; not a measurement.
{"formula": "LaIrSe3", "space_group": "Pnma", "property": "orbital make-up of the electronic states", "method": {"name": "r²SCAN, with Löwdin's projections of the states", "program": "our DFT code", "known_error": "In our tests on 61 crystals, our DFT code and VASP agreed within 0.05 eV on a centre and 1 point on a share nine times in ten, but another choice of orbitals often changes a share by 10 to 60% of itself, and typically moves a centre by 0.1 eV, or by 0.3 for an early metal's d and 0.7 for a metal's p."}, "notes": ["Our DFT code projects the states on free atoms' orbitals, made orthogonal by Löwdin's method, and our own script averages over energy, so counts and shares are approximate.", "A shell's centre is the mean energy of the middle 80% of its filled states, over all its element's atoms, and its marks are the means around their 10% and 90% points. Its count includes its share of the bonds, so a formally empty shell has one too.", "Energies are from the valence-band top, and states are counted down to −12 eV, or −17 for La 5d and Se 4p. A shell may have gaps between its marks, so its centre is a mean and needn't be a level. Weight in a distant band can pull a mark far out, and the centre too.", "The shares of the highest filled and the lowest empty state are means over any states that are degenerate with them. Those within 0.3 eV can differ, since a flatter band nearby can outweigh that state.", "The rest of the states lies in shells that aren't named, such as most elements' outer s, or in no orbital, as between the atoms. Most metals' empty p shells aren't projected on, so their neighbours' counts and shares take in part of that weight.", "The d shell of La is wide enough to take in part of the neighbours' states, so its weight in the filled states can be too high.", "The f shell of La is empty in the free atom, so its count is mixed in from other states, and its weight in the filled states depends much on the projection.", "r²SCAN puts the empty f levels of La too low, so their share of the lowest empty states can be too high.", "These states are calculated without spin–orbit coupling, which would split Ir 5d and Se 4p."], "values": {"filled_shells": {"La 5d": {"electrons_per_atom": 1.8, "centre_eV": null, "lower_mark_eV": null, "upper_mark_eV": -1.4}, "La 4f": {"electrons_per_atom": 0.2, "centre_eV": -2.07, "lower_mark_eV": -4.2, "upper_mark_eV": -0.7}, "Ir 5d": {"electrons_per_atom": 7.7, "centre_eV": -2.76, "lower_mark_eV": -5.3, "upper_mark_eV": -0.9}, "Se 4p": {"electrons_per_atom": 4.4, "centre_eV": -3.49, "lower_mark_eV": -5.8, "upper_mark_eV": -1.1}}, "shares_within_0.3_eV_of_the_valence_band_top_percent": {"Se 4p": 64, "Ir 5d": 27, "La 5d": 3, "La 4f": 2, "the rest": 5}, "shares_within_0.3_eV_of_the_conduction_band_bottom_percent": {"La 5d": 37, "Ir 5d": 30, "Se 4p": 17, "La 4f": 6, "the rest": 9}, "shares_of_the_highest_filled_state_percent": {"Se 4p": 67, "Ir 5d": 24, "La 5d": 2, "La 4f": 2, "the rest": 5}, "shares_of_the_lowest_empty_state_percent": {"La 5d": 65, "Ir 5d": 15, "La 4f": 6, "Se 4p": 5, "the rest": 9}}, "structure": {"cell": {"a": 8.265, "b": 3.998, "c": 13.565}, "sites": [["La", "4c", 0.1096, 0.25, 0.1705], ["Ir", "4c", 0.3253, 0.25, 0.9526], ["Se", "4c", 0.0045, 0.25, 0.4009], ["Se", "4c", 0.1764, 0.25, 0.7893], ["Se", "4c", 0.3465, 0.25, 0.5006]], "relaxed_in": "r²SCAN", "starting_structure": "a calculated one from the Open Quantum Materials Database"}, "ground_state": {"method": "r²SCAN", "program": "our DFT code", "energy_above_hull_meV_per_atom": 26, "magnetic_order": "none"}, "notes_on_the_results": {"notes": ["Part of La 5d lies far down, among the s bands, which pull its lower mark down to −11.9 eV, and can pull its centre too, which comes out at −4.03 eV, so neither is given as a value.", "The remaining notes are on the crystal's structure and ground state.", "At its size, the gap in r²SCAN is typically 20 to 40% too narrow, by our tests, and can be under half the real one."]}, "run_times": {"this_property": ["Our DFT code, r²SCAN single point with density of states (20 atoms, 96 k-points, 392-point k-mesh for the density of states): 67 s on 16 vCPUs (AMD EPYC)."]}}